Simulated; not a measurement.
{"material": "amorphous SiO₂/largely crystalline HfO₂ with an oxide layer of 75% Dy and 25% Ti", "family": "dipole layers between amorphous silica and largely crystalline hafnia", "design": {"dopant": "Dy", "codopant": "Ti", "share": 25}, "added_cations_1e14_per_cm2": {"Dy": 5.44, "Ti": 1.81}, "method": "Learned potentials made this structure. NEP89 quenched the two films, and PET-MAD relaxed them, and then, with every mass set to 25 u, melted the middle of the stack at 5000 K, held it at 3200 K for 4.5 ps, cooled it to 1400 K in 9 ps and then to 100 K, and relaxed it. r²SCAN in our DFT code at 500 eV (PAW, Γ point, dipole correction) then relaxed it for up to 12 steps, towards 0.12 eV/Å. Atoms tagged 0 stayed where the potentials put them, and those tagged 2 moved as one body. The undoped stacks' and crystalline oxides' values were calculated beforehand in our DFT code, with the same PAW files. A threshold shift is the vacuum step of a blank, which is the same stack with a layer of HfO₂, less this stack's. The learned potential is poor for open 4f shells, so it melted Y in place of Dy, and only the DFT relaxation tells the two apart. There Dy is trivalent, with its 4f electrons held in the core, so their levels are left out of the gap.", "check_against_measurements": "This method missed its check: for six elements, differences between mean shifts were 0.32 V off, where 0.25 was allowed and predicting no change gives 0.44. That supports a large change's direction, and not its size. The other quantities are unchecked. Measured with Dy alone, in other stacks: about −0.25 V from a 1 nm cap, of which an unknown share reached the interface (Van Elshocht et al., Journal of Vacuum Science and Technology B 27, 209, 2009). Measured with Ti alone, in other stacks: about +0.25 V for 1 nm of its oxide (Maeng et al., Applied Physics Letters 96, 082905, 2010).", "limits": "There is no silicon channel, gate metal or fixed charge, and the layer was put at the interface by hand. The potentials have no explicit long-range electrostatics. PET-MAD's energies favour large dipoles more than r²SCAN's do, so it probably exaggerates differences between layers. The slab's free faces can set its gap. The melt's height is fixed by an assumed volume for each oxide, which the added thickness mostly repeats.", "note": "This is one small glass. Its step scatters from glass to glass by 0.6 to 1.2 V, depending on the layer, so only the mean of many is a prediction. A state's shares are as our DFT code divides it among the atoms, and another division would give other shares.", "caution": "Some of these results are doubtful; see the notes after them.", "zero_of_the_shifts": "The blank only adds HfO₂ to HfO₂, which should shift nothing, yet its vacuum step lies 0.26 ± 0.05 V from that of the stack with no layer, for an unknown cause. So the zero of these shifts is unsure by about that much, and those from the blank were mostly more negative than the measured ones. This layer's mean shift is negative from the blank and positive from the stack with no layer, so the calculation doesn't show which way it moves a threshold.", "threshold_shift_of_all_cells_V": {"mean": -0.188, "standard_error": 0.069, "cells": 127, "mean_from_the_stack_with_no_layer": 0.077}, "r2SCAN": {"vacuum_step_hafnia_less_silica_eV": -1.059, "slab_gap_eV": 3.576, "highest_filled_state_shares": {"O": 0.96, "Si": 0.0, "Hf": 0.04, "Dy": 0.0, "Ti": 0.0}, "lowest_empty_state_shares": {"O": 0.21, "Si": 0.01, "Hf": 0.01, "Dy": 0.02, "Ti": 0.75}, "threshold_shift_V": -0.549, "largest_force_left_eV_per_angstrom": 0.908, "dopants": {"Dy": {"effective_coordination_number": 5.66, "oxygen_bond_angstrom": 2.287, "share_of_its_oxygens_on_Si": 0.3, "share_of_its_oxygens_on_Hf": 0.67}, "Ti": {"effective_coordination_number": 4.28, "oxygen_bond_angstrom": 1.87, "share_of_its_oxygens_on_Si": 0.4, "share_of_its_oxygens_on_Hf": 0.3}}, "Si_O_Si_bridges": 43, "oxygens_on_one_Si": 10, "O_O_bonds": 0}, "structure_from_the_learned_potentials": {"cell_angstrom": [10.5, 10.5, 29.0], "elements": "O O O Si O Si O Si O O O Si Si O Si O Si O O Si O O O Si Si O O O Si Si O Si O Si O Si O Si O Si O O Si O Si O O O O Si O O O O O O O O O O Si O Si O Si O O O O O Si O Hf Hf O Hf O O O O O O Hf O Hf Hf O Hf O Hf O O O O O Hf Hf Hf O O Hf O Hf O O O O Hf Hf O O O Hf O O O Hf O O Hf O O O Hf O O O O O O Hf O Hf O O O Hf O O Hf O O Hf O O O Dy Dy Ti O O O Dy O Ti Dy O O O O Dy O O Dy O", "tags": "111010011010001111101001000000111001010101100100101101010011110010001110222112122122121111221112111212121121212122121122212221212111212212121221111111111111111111111", "positions_angstrom": [[0.888, 6.23, 14.235], [3.426, 1.731, 12.159], [4.484, 0.42, 9.912], [3.048, 6.274, 8.546], [4.201, 8.315, 14.407], [3.704, 4.766, 6.08], [3.866, 1.414, 7.591], [4.609, 0.817, 11.492], [9.805, 8.387, 15.13], [5.513, 8.206, 5.466], [2.134, 9.174, 12.865], [8.765, 9.824, 6.398], [5.03, 0.634, 8.408], [2.208, 0.648, 5.642], [0.851, 9.329, 11.86], [7.942, 10.07, 11.704], [5.631, 7.138, 9.16], [10.461, 0.273, 11.888], [8.567, 1.527, 9.94], [8.962, 6.721, 6.59], [3.881, 7.256, 12.053], [8.94, 5.704, 7.869], [10.147, 10.12, 5.554], [3.876, 5.893, 11.145], [7.987, 1.631, 8.385], [7.657, 6.452, 5.619], [0.04, 3.918, 9.026], [5.44, 9.821, 7.516], [5.764, 9.775, 5.909], [8.961, 4.293, 8.666], [5.842, 1.876, 11.603], [9.091, 0.26, 10.871], [0.735, 1.334, 9.382], [3.611, 1.467, 5.99], [2.461, 5.691, 5.477], [3.701, 8.659, 12.902], [8.666, 0.412, 7.588], [8.95, 4.193, 11.542], [1.766, 6.825, 7.724], [0.695, 10.196, 9.197], [6.324, 6.992, 7.663], [8.24, 4.509, 10.089], [2.729, 3.2, 12.05], [6.371, 1.542, 8.458], [6.106, 6.777, 6.058], [8.008, 3.205, 12.363], [8.414, 3.063, 7.736], [5.112, 5.533, 5.654], [1.557, 9.407, 10.345], [1.471, 6.856, 6.115], [6.583, 8.069, 9.997], [9.677, 9.726, 9.686], [4.819, 0.511, 5.314], [2.647, 5.881, 10.064], [8.879, 8.308, 6.994], [3.6, 4.585, 12.088], [3.632, 4.993, 7.701], [3.628, 3.132, 5.668], [5.258, 5.862, 10.236], [10.245, 3.208, 11.378], [7.609, 1.988, 15.243], [10.29, 8.132, 12.209], [1.202, 9.896, 6.06], [1.726, 8.403, 5.581], [6.503, 2.8, 12.768], [1.096, 9.805, 7.665], [4.09, 7.516, 8.744], [7.354, 10.024, 5.582], [5.871, 4.152, 13.341], [2.122, 3.173, 10.553], [0.643, 2.833, 10.054], [10.402, 6.494, 5.848], [4.154, 9.315, 23.252], [9.411, 9.31, 23.264], [5.301, 0.562, 23.686], [5.98, 0.53, 17.915], [1.741, 4.153, 20.073], [0.375, 2.31, 21.868], [6.668, 2.407, 18.208], [5.627, 5.814, 21.867], [5.297, 4.065, 23.681], [4.15, 0.813, 19.016], [4.15, 5.812, 23.252], [8.157, 2.311, 21.681], [8.317, 9.158, 19.482], [1.492, 0.562, 22.15], [7.048, 5.266, 17.729], [4.424, 7.835, 16.387], [9.231, 2.193, 14.994], [7.763, 5.843, 19.528], [0.378, 9.312, 21.869], [8.152, 5.814, 21.681], [9.479, 2.22, 18.012], [9.419, 4.631, 19.043], [4.301, 4.025, 18.992], [1.487, 7.561, 22.146], [5.554, 3.933, 17.244], [2.955, 2.453, 19.555], [6.897, 7.606, 20.069], [2.861, 0.567, 23.625], [0.247, 0.711, 18.478], [0.054, 7.557, 23.679], [3.394, 5.835, 19.499], [5.297, 7.563, 23.683], [2.143, 5.518, 18.059], [9.391, 0.476, 19.904], [8.115, 0.563, 23.643], [3.021, 0.89, 16.676], [4.152, 2.312, 23.254], [1.905, 2.076, 17.894], [2.9, 5.809, 21.663], [9.367, 7.287, 19.527], [1.488, 4.06, 22.147], [2.906, 9.323, 21.664], [6.895, 0.532, 19.903], [5.632, 9.315, 21.873], [8.132, 2.251, 19.574], [7.08, 4.027, 20.154], [2.858, 4.064, 23.62], [9.409, 2.308, 23.264], [0.372, 5.809, 21.864], [6.321, 7.49, 15.968], [8.112, 7.563, 23.638], [6.742, 4.063, 22.163], [0.054, 4.059, 23.682], [6.739, 1.677, 13.938], [2.905, 2.31, 21.663], [1.783, 9.895, 17.605], [2.858, 7.564, 23.615], [1.664, 0.677, 20.027], [0.524, 8.285, 16.656], [0.71, 3.745, 15.861], [9.406, 5.808, 23.263], [7.096, 9.35, 17.911], [8.111, 4.062, 23.637], [8.161, 9.32, 21.682], [0.404, 5.948, 19.159], [0.058, 0.56, 23.684], [1.782, 7.367, 19.977], [6.747, 0.564, 22.167], [4.497, 5.398, 16.17], [5.631, 2.313, 21.874], [6.742, 7.564, 22.164], [2.373, 7.579, 16.243], [4.454, 9.832, 16.892], [10.485, 6.45, 17.224], [8.099, 7.969, 11.463], [6.682, 5.794, 14.507], [9.799, 6.732, 13.807], [7.139, 3.456, 15.855], [4.573, 2.148, 16.665], [9.799, 9.452, 17.86], [7.699, 9.004, 15.428], [1.698, 3.241, 13.332], [0.615, 2.47, 14.615], [3.096, 9.305, 19.392], [8.809, 5.622, 14.998], [9.149, 5.652, 12.239], [4.614, 9.897, 12.305], [7.644, 7.619, 13.584], [2.18, 5.414, 15.816], [7.276, 0.682, 16.162], [1.669, 1.14, 15.244], [9.151, 4.267, 16.721], [4.173, 7.445, 18.585]]}, "structure_after_r2SCAN": {"cell_angstrom": [10.5, 10.5, 29.0], "elements": "O O O Si O Si O Si O O O Si Si O Si O Si O O Si O O O Si Si O O O Si Si O Si O Si O Si O Si O Si O O Si O Si O O O O Si O O O O O O O O O O Si O Si O Si O O O O O Si O Hf Hf O Hf O O O O O O Hf O Hf Hf O Hf O Hf O O O O O Hf Hf Hf O O Hf O Hf O O O O Hf Hf O O O Hf O O O Hf O O Hf O O O Hf O O O O O O Hf O Hf O O O Hf O O Hf O O Hf O O O Dy Dy Ti O O O Dy O Ti Dy O O O O Dy O O Dy O", "tags": "111010011010001111101001000000111001010101100100101101010011110010001110222112122122121111221112111212121121212122121122212221212111212212121221111111111111111111111", "positions_angstrom": [[1.113, 6.22, 14.262], [3.483, 1.766, 11.986], [4.445, 0.338, 9.858], [3.048, 6.274, 8.546], [4.177, 8.806, 14.545], [3.704, 4.766, 6.08], [3.866, 1.414, 7.591], [4.644, 0.801, 11.388], [9.898, 8.002, 14.844], [5.513, 8.206, 5.466], [2.174, 9.185, 12.82], [8.765, 9.824, 6.398], [5.03, 0.634, 8.408], [2.208, 0.648, 5.642], [0.928, 9.276, 11.782], [8.069, 9.783, 11.686], [5.656, 7.236, 9.141], [10.503, 0.196, 11.85], [8.528, 1.408, 9.956], [8.962, 6.721, 6.59], [3.977, 7.273, 12.238], [8.94, 5.704, 7.869], [10.147, 10.12, 5.554], [3.968, 6.015, 11.162], [7.987, 1.631, 8.385], [7.657, 6.452, 5.619], [0.04, 3.918, 9.026], [5.44, 9.821, 7.516], [5.764, 9.775, 5.909], [8.961, 4.293, 8.666], [5.914, 1.822, 11.415], [9.11, 0.131, 10.856], [0.767, 1.341, 9.383], [3.611, 1.467, 5.99], [2.461, 5.691, 5.477], [3.752, 8.766, 12.961], [8.666, 0.412, 7.588], [8.976, 4.156, 11.461], [1.766, 6.825, 7.724], [0.744, 10.202, 9.183], [6.324, 6.992, 7.663], [8.188, 4.455, 10.052], [2.895, 3.277, 11.957], [6.371, 1.542, 8.458], [6.106, 6.777, 6.058], [7.732, 3.732, 12.374], [8.414, 3.063, 7.736], [5.112, 5.533, 5.654], [1.654, 9.431, 10.292], [1.471, 6.856, 6.115], [6.637, 8.197, 9.904], [9.743, 9.668, 9.639], [4.819, 0.511, 5.314], [2.712, 5.964, 10.11], [8.879, 8.308, 6.994], [3.841, 4.608, 11.988], [3.632, 4.993, 7.701], [3.628, 3.132, 5.668], [5.35, 6.002, 10.274], [10.104, 2.99, 11.368], [8.063, 1.498, 14.818], [10.454, 8.012, 12.03], [1.202, 9.896, 6.06], [1.726, 8.403, 5.581], [6.562, 2.573, 12.692], [1.096, 9.805, 7.665], [4.09, 7.516, 8.744], [7.354, 10.024, 5.582], [5.639, 3.425, 13.674], [2.056, 3.304, 10.581], [0.624, 2.814, 10.067], [10.402, 6.494, 5.848], [4.644, 8.687, 22.793], [9.901, 8.682, 22.805], [5.791, -0.066, 23.227], [6.439, -0.018, 17.633], [2.207, 3.533, 19.623], [0.864, 1.682, 21.408], [7.212, 1.85, 17.779], [6.116, 5.186, 21.408], [5.787, 3.437, 23.222], [4.759, 0.244, 18.944], [4.64, 5.183, 22.792], [8.647, 1.682, 21.222], [8.826, 8.548, 19.008], [1.982, -0.066, 21.69], [7.452, 4.699, 17.278], [4.736, 7.276, 16.236], [9.676, 1.743, 14.636], [8.185, 5.239, 19.097], [0.867, 8.684, 21.41], [8.642, 5.186, 21.221], [10.004, 1.586, 17.524], [9.829, 3.948, 18.638], [4.746, 3.375, 18.56], [1.977, 6.933, 21.686], [5.952, 3.301, 16.833], [3.463, 1.764, 19.078], [7.353, 7.015, 19.6], [3.351, -0.061, 23.166], [0.739, 0.045, 17.977], [0.544, 6.928, 23.22], [3.777, 5.153, 19.051], [5.786, 6.934, 23.224], [2.535, 4.868, 17.592], [9.895, -0.124, 19.425], [8.605, -0.066, 23.184], [3.5, 0.125, 16.025], [4.641, 1.683, 22.795], [2.503, 1.303, 17.366], [3.39, 5.18, 21.204], [9.798, 6.624, 19.124], [1.978, 3.432, 21.688], [3.396, 8.695, 21.205], [7.434, -0.078, 19.471], [6.122, 8.687, 21.413], [8.701, 1.703, 19.108], [7.524, 3.418, 19.707], [3.347, 3.435, 23.161], [9.899, 1.68, 22.805], [0.862, 5.181, 21.405], [6.472, 6.994, 15.38], [8.601, 6.935, 23.178], [7.232, 3.435, 21.704], [0.544, 3.431, 23.223], [7.406, 1.332, 13.358], [3.394, 1.682, 21.204], [2.228, 9.26, 16.978], [3.348, 6.936, 23.156], [2.134, 0.015, 19.538], [0.916, 7.569, 16.095], [1.1, 3.201, 15.691], [9.896, 5.18, 22.804], [7.638, 8.821, 17.399], [8.601, 3.433, 23.178], [8.651, 8.692, 21.222], [0.829, 5.303, 18.749], [0.548, -0.069, 23.225], [2.212, 6.702, 19.531], [7.236, -0.065, 21.708], [4.879, 4.836, 15.93], [6.121, 1.684, 21.414], [7.231, 6.935, 21.705], [2.829, 6.878, 15.932], [4.882, 9.178, 16.973], [10.821, 5.826, 16.84], [8.328, 7.734, 11.159], [6.986, 5.188, 14.237], [9.994, 6.475, 13.562], [7.572, 2.935, 15.442], [5.06, 1.392, 16.364], [10.377, 8.71, 17.529], [7.841, 8.576, 14.966], [2.002, 3.374, 13.321], [1.004, 2.088, 14.33], [3.582, 8.768, 18.942], [9.148, 5.158, 14.608], [9.611, 5.544, 11.89], [4.662, 9.937, 12.253], [7.902, 7.103, 13.19], [2.594, 4.798, 15.33], [7.605, 0.197, 15.651], [2.144, 0.772, 14.683], [9.534, 3.758, 16.353], [4.605, 6.806, 18.247]]}, "notes_on_the_results": {"known_limit": "Where our DFT code holds a lanthanide's 4f shell in the core, it uses pslibrary's PAW files with an added f projector. That projector was set by agreement with VASP, so a repeat in VASP isn't wholly independent. "}, "run_times": ["melt and quench of 2 cells with the learned potential PET-MAD, 64 runs (165 atoms): 1,990 to 5,839 s each on 4 vCPUs (AMD EPYC, Intel Xeon).", "r²SCAN relaxation in our DFT code, 128 runs (165 atoms): 114 to 1,464 s each on 16 vCPUs (AMD EPYC, Intel Xeon).", "HSE06 single point in our DFT code, 4 runs (165 atoms): 517 to 882 s each on 16 vCPUs (AMD EPYC)."]}